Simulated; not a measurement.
{"formula": "Ta4AlC3", "space_group": "P6_3/mmc", "property": "the optical frequencies, with the atoms that move in each", "method": {"name": "lattice dynamics at Γ, starting from the crystal as relaxed in HSEsol", "program": "our DFT code", "run_in": "HSEsol", "as_run": ["Our DFT code calculated the vibrations at Γ from displacements in HSEsol, for the relaxed crystal. No second code here has checked a metal's vibrations in a hybrid."], "in_general": "The harmonic frequencies at the zone centre of the primitive cell are calculated in the ground state's own method and magnetic order, for a metal or an insulator. They leave out the longitudinal shift, anharmonicity and the rest of the zone, so they can't show that a crystal is stable. Against 15 or more crystals' measurements, r²SCAN's and HSE06's highest frequency was typically 2 or 3% off, more if soft. Our DFT code gives the force constants, or VASP the forces on displaced atoms, from which our own scripts take them. The scripts impose the crystal's symmetry and the acoustic sum rule, and find the modes.", "caveats": ["Two forms have this group. This is β, with some Ta in trigonal prisms of C, and α is calculated apart."]}, "caution": "Some of these results are doubtful; see the notes after them.", "values": {"lowest_optical_vibration_at_Γ_in_cm⁻¹": 43, "highest_vibration_at_Γ_without_the_longitudinal_shift_in_cm⁻¹": 746}, "structure": {"cell": {"a": 3.065, "c": 24.444}, "sites": [["Ta", "4f", "1/3", "2/3", 0.0546], ["Ta", "4f", "1/3", "2/3", 0.6592], ["Al", "2c", "1/3", "2/3", 0.25], ["C", "2a", 0, 0, 0], ["C", "4e", 0, 0, 0.11]], "relaxed_in": "HSEsol", "starting_structure": "a calculated one from the Materials Project"}, "notes_on_the_results": {"notes": ["Our DFT code calculated the vibrations at Γ from displacements in HSEsol, for the relaxed crystal. No second code here has checked a metal's vibrations in a hybrid.", "Optical vibrations at Γ in cm⁻¹, each with the element that has the largest share of its kinetic energy: 43 (×2, 95% Ta), 49 (×2, 92% Ta), 64 (95% Ta), 75 (×2, 97% Ta), 101 (92% Ta), 101 (×2, 95% Ta), 111 (×2, 99% Ta), 134 (98% Ta), 134 (×2, 97% Ta), 138 (×2, 100% Ta), 172 (96% Ta), 189 (99% Ta), 192 (×2, 93% Al), 192 (×2, 92% Al), 212 (99% Ta), 218 (100% Ta), 353 (93% Al), 355 (93% Al), 580 (95% C), 587 (95% C), 592 (×2, 96% C), 593 (×2, 96% C), 655 (×2, 98% C), 655 (×2, 98% C), 668 (×2, 97% C), 669 (×2, 97% C), 683 (98% C), 684 (98% C), 744 (99% C), 746 (99% C).", "Each element's frequency in cm⁻¹, if one of its atoms moved in every primitive cell, all in step, with the other atoms held, as a root mean square over sites and directions: Ta 153, Al 250 and C 642. That leaves out the forces between an atom and its own copies, the nearest 3.1 Å away, so an atom that moved alone could be far faster. The root mean square of all the frequencies at Γ, with the three acoustic ones as zero, is 417 cm⁻¹."]}, "run_times": {"this_calculation": ["Our DFT code, HSEsol finite-difference Γ-point phonons with their ground state (16 atoms, 512 k-points): 30 min on 32 vCPUs (AMD EPYC).", "Our DFT code, r²SCAN single point with band energies (16 atoms, 338 k-points, bands at 116 k-points): 12 s on 16 vCPUs (Intel Xeon).", "Together these used 16 vCPU-hours."]}}